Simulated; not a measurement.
{"formula": "V6Mo5Mn", "space_group": "Immm", "property": "relaxed structure and formation energy", "method": {"name": "r²SCAN", "program": "dft", "known_error": "On magnetic metals in our tests, it missed measured formation enthalpies by 0.08 eV per atom and volumes by 2% on average. Its competing phases and elements may have used any of our builds. Put on one zero, their energies agreed within 0.13 meV per atom in nine of ten, but about one magnetic run in fifty ended in another state."}, "notes": ["A learned potential took the relaxation's first steps, and DFT finished it. No distortion of lower symmetry was looked for, except any that an order of spins or orbitals brings, so the crystal may be unstable against one.", "The hull is built from a list of measured and predicted phases of these elements, in the same method. Most of those were relaxed by a learned potential and then loosely by DFT, which in a few left the potential's cell as it was.", "In our tests the cohesive energies of 22 transition metals missed by 0.4 eV per atom on average, and a compound carries its elements' errors in proportion.", "The states at the Fermi level are averaged over about 0.1 eV.", "A label such as V1 counts that element's sites, in the structure's order.", "The formation energy is relative to bcc V, bcc Mo and antiferromagnetic δ-Mn (lower in r²SCAN than its usual form).", "Our list of phases has no other structure of this formula, so none was compared.", "r²SCAN can give a metal moments that are too large, or that the real one lacks, and can choose the wrong order."], "values": {"formation_energy_eV_per_atom": -0.12, "energy_above_hull_meV_per_atom": 26, "cohesive_energy_eV_per_atom": 5.07, "band_gap_eV": 0.0, "states_at_fermi_level_per_eV_per_atom": 0.64, "unenhanced_sommerfeld_coefficient_mJ_per_K2_per_mol_of_atoms": 1.51, "density_g_per_cm3": 8.25, "volume_Å3_per_atom": 14.1, "magnetic_order": "antiferromagnetic", "kind_of_order_is_decided_in_this_method": true, "net_moment_μB_per_formula_unit": 0.0, "dimensions_of_bonding": 3, "is_polar": false, "nearest_neighbours_Å": {"V–Mo": 2.62, "V–Mn": 2.63}, "neighbours": {"V1": "6 Mo (4 at 2.62 and 2 at 2.66 Å), 2 Mn at 2.63 Å and 6 V (1 at 3.03, 4 at 3.05 and 1 at 3.06 Å)", "V2": "7 Mo at 2.62 to 2.68 Å, 1 Mn at 2.66 Å and 6 V at 3.03 to 3.06 Å", "Mo1": "8 V (4 at 2.62 and 4 at 2.65 Å), 2 Mn at 3.04 Å and 4 Mo at 3.05 Å", "Mo2": "8 V (4 at 2.62, 2 at 2.64 and 2 at 2.66 Å) and 6 Mo (2 at 3.04, 2 at 3.05 and 2 at 3.07 Å)", "Mo3": "8 V (6 at 2.62 and 2 at 2.68 Å), 2 Mn at 3.01 Å and 4 Mo (2 at 3.04 and 2 at 3.07 Å)", "Mn": "8 V (4 at 2.63 and 4 at 2.66 Å) and 6 Mo (4 at 3.01 and 2 at 3.04 Å)"}, "lowest_mixture_of_other_formulas": [{"formula": "VMo", "space_group": "Pm-3m", "share_of_atoms": 0.833, "formation_energy_eV_per_atom": -0.13, "structure_is_from": "OQMD"}, {"formula": "VMn", "space_group": "Pm-3m", "share_of_atoms": 0.167, "formation_energy_eV_per_atom": -0.224, "structure_is_from": "the Materials Project"}], "energy_above_that_mixture_meV_per_atom": 26}, "structure": {"cell": {"a": 4.267, "b": 6.087, "c": 13.032}, "sites": [["V", "4g", 0, 0.2487, 0], ["V", "8l", 0, 0.2511, 0.3329], ["Mo", "2b", 0, 0.5, 0.5], ["Mo", "4i", 0, 0, 0.1676], ["Mo", "4j", 0.5, 0, 0.3369], ["Mn", "2c", 0.5, 0.5, 0]], "relaxed_in": "r²SCAN", "before_relaxation": {"source": "a calculated one from the Alexandria database", "space_group": "Immm", "cell": {"a": 4.301, "b": 6.084, "c": 12.944}, "sites": [["V", "4g", 0, 0.2553, 0], ["V", "8l", 0, 0.2474, 0.3359], ["Mo", "2b", 0, 0.5, 0.5], ["Mo", "4i", 0, 0, 0.1666], ["Mo", "4j", 0.5, 0, 0.3356], ["Mn", "2c", 0.5, 0.5, 0]]}}, "run_times": {"relaxation_and_ground_state": ["The learned potential PET-OMat, first guess at the structure, which DFT may not use (12 atoms): 9 s on 4 vCPUs (Intel Xeon).", "r²SCAN single point, 5 runs (12 atoms, spin-polarised): from 40 s (72 k-points) to 95 s (192 k-points, light settings) on 4 vCPUs (AMD EPYC), summing to 6.2 min.", "r²SCAN single point, 4 runs (12 atoms, spin-polarised, light settings): from 30 s to 48 s (both of those: 192 k-points) on 16 vCPUs (AMD EPYC), summing to 2.6 min.", "r²SCAN relaxation, 5 runs: from 12 s (12 atoms, 240 k-points, 6 steps) to 42 s (24 atoms, 270 k-points, spin-polarised, 4 steps) on 16 vCPUs (AMD EPYC), summing to 2.2 min.", "r²SCAN single point, 16 runs (12 atoms, light settings): from 15 s (192 k-points) to 43 s (192 k-points, spin-polarised) on 4 vCPUs, summing to 8.0 min.", "r²SCAN single point, 22 runs (spin-polarised): from 13 s (12 atoms, 192 k-points, light settings) to 43 s (24 atoms, 120 k-points, light settings) on 16 vCPUs (AMD EPYC), summing to 8.3 min.", "r²SCAN single point with band energies (24 atoms, 270 k-points, bands at 152 k-points, spin-polarised): 86 s on 16 vCPUs (AMD EPYC).", "Together these used 4.8 vCPU-hours."]}}